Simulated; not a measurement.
{"formula": "Sc3AsOS", "space_group": "P2_1/m", "property": "optical response and colour of a metal", "method": {"name": "r²SCAN", "program": "dft", "known_error": "In our tests on 21 metals, its reflectance near 633 nm missed the measured one by 4 percentage points in the median, but by 19 to 28 in copper, TiN and AuAl₂, and in an earlier test by 38 in VN."}, "notes": ["The spectrum is that of independent particles, without local fields or spin–orbit coupling. The free electrons' damping isn't calculated, but taken as 0.1 eV. The transitions between bands are smeared by 0.1 eV, and their lifetimes, which would smooth peaks and dips, are left out.", "A reflectance is a flat surface's at normal incidence, and the colour is that of its mirror reflection in daylight. They and ε are means over polarisations. The film is free-standing and has that mean ε, and the sunlight is AM1.5G. The sphere is far smaller than the wavelength, and a value for a range is a mean over photon energy. The dip is the lowest clear local minimum from 390 to 750 nm, and its place is only rough.", "The lowest plasmon is taken as the first energy at which ε₁ rises through zero with an ε₂ under 2, or under 5 if that zero is sharp. The strongest peak of energy loss can lie far higher. Over 8 eV ε₁ often grazes zero, so the plasmon can be many eV wide, and another zero could have counted. Its energy hasn't been tested against measurement."], "values": {"unscreened_plasma_energy_of_free_electrons_eV": 2.55, "least_unscreened_plasma_energy_over_polarisations_eV": 1.17, "polarisation_of_plasmon_and_onset": "in the direction in which the crystal conducts best", "lowest_plasmon_eV": 16.84, "interband_onset_eV": null, "reflectance_percent": {"450 nm": 25, "550 nm": 26, "633 nm": 25, "650 nm": 26}, "permittivity_at_633_nm": {"ε1": 2.5, "ε2": 5.6}, "dip_in_reflectance": {"wavelength_nm": 460, "reflectance_percent": 24}, "interband_ε2": {"0.5 eV": 53, "0.75 eV": 22, "1 eV": 14, "1.25 eV": 7.9, "1.5 eV": 5.7, "2 eV": 5.5, "3 eV": 6.6, "5 eV": 7.4}, "colour_CIELAB": {"L*": 57, "a*": 1, "b*": 0, "C*": 1}, "sunlight_absorbed_by_an_opaque_piece_percent": 58, "daylight_through_a_10_nm_film_percent": 59, "width_of_hyperbolic_range_eV": 0.0, "absorption_of_a_small_sphere_in_water_um2_per_um3": {"400 to 700 nm": 17, "700 to 1350 nm": 16}, "mean_interband_ε2_from_800_to_2500_nm": 17}, "structure": {"cell": {"a": 7.613, "b": 3.671, "c": 7.98, "beta": 99.48}, "sites": [["Sc", "2e", 0.0947, 0.25, 0.3397], ["Sc", "2e", 0.3291, 0.25, 0.995], ["Sc", "2e", 0.6033, 0.25, 0.3567], ["As", "2e", 0.6653, 0.25, 0.7097], ["O", "2e", 0.6, 0.25, 0.0915], ["S", "2e", 0.1498, 0.25, 0.6669]], "relaxed_in": "r²SCAN", "starting_structure": "a calculated one from the Alexandria database"}, "ground_state": {"method": "r²SCAN", "program": "dft", "energy_above_hull_meV_per_atom": 102, "magnetic_order": "none"}, "notes_on_the_results": {"notes": ["The free electrons' plasma energy is 2.55 eV (3.1 along b, 2.9 perpendicular to the bc plane and 1.2 along c). The plasmon is given for light polarised in the direction in which the crystal conducts best. That polarisation's ε₁ first rises through zero at 1.72 eV, but with an ε₂ of 4.0 that is too damped to count as a plasmon. With such a loss a zero counts only if its width is under a fifth of its energy, and this one's width is 0.63 eV. The lowest zero that is sharp, or has little loss, is the plasmon at 16.84 eV.", "Up to 8 eV, the mean ε₂ of the transitions between bands has local peaks of 7.4 at 3.3 eV and 7.4 at 5.0 eV. For light polarised in the direction in which the crystal conducts best, the ε₂ of the transitions between bands is already over 1 at 0.3 eV, the lowest energy that is looked at, so no onset is given. A clear window, in which it stays under 1 just above the plasmon, is looked for only where the plasmon lies under 5 eV.", "At 633 nm, by axis, ε is 1.6 + 4.4i at 28° from a, 2.5 + 4.4i along b and 3.4 + 7.9i at 18° from c. Depending on the polarisation, the reflectance runs from 21 to 34%, a contrast of 13 points.", "Between 0.5 and 5 eV, a small sphere of it in water absorbs with its most prominent peak at 1.51 eV, where its cross-section for each volume is 29 μm² per μm³ and ε is −3.3 + 4.0i for the polarisation that absorbs most. By 5 eV that cross-section has risen further, to 43. The sphere's plasmon needs ε₁ near −3.5 and a small ε₂.", "From 0.3 eV, the lowest energy that is looked at, to 1.72 eV, ε₁ is negative for one polarisation and positive for another, and that is the widest of several such stretches. But to count as hyperbolic it has to be larger in size than ε₂ in both, and no such range is 0.05 eV wide. Within that stretch it comes nearest at 0.44 eV, where ε is −51 + 85i along b and 18 + 30i at 4° from c."]}, "run_times": {"this_property": ["r²SCAN single point with independent-particle optics (12 atoms, 300 k-points, 150-point k-mesh for the optics, 156 bands, k·p interpolation between the k-points): 47 s on 16 vCPUs (AMD EPYC)."]}}